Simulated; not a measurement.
{"formula": "Sc5NiIn2", "space_group": "Pbam", "property": "electric field gradients and quadrupole couplings", "method": {"name": "r²SCAN", "program": "our DFT code", "known_error": "In our tests on 74 crystals, none a known magnet or with a U, 83 quadrupole couplings lay typically 10% from the measured ones, but small ones can be far off, and in four salts with nearly degenerate d orbitals Fe's Mössbauer splittings were mostly 1.6 to 3 times too large."}, "notes": ["The gradients are for atoms at rest. Vzz is the tensor's principal value of largest size. A coupling is the size of eQVzz/h, for the isotope's tabulated quadrupole moment Q (Stone, IAEA, INDC(NDS)-0833, 2021). A site's number counts its element's sites in the structure's order.", "Spin–orbit coupling is left out, which can move the gradients at and beside In. In our tests it moved some heavy elements' by next to nothing, and Bi's in Bi₂Se₃ by over half.", "The gradient at Ni is less sure than the known error says. In our repeats of gradients over 0.3 × 10²¹ V/m² that passed our other checks, our DFT code's and VASP's sizes differed by over a quarter at 17 of 48 sites of Ni and 12 of 44 of Ir, against 4% of all others."], "caution": "Some of these results are doubtful; see the notes after them.", "structure": {"cell": {"a": 6.285, "b": 11.763, "c": 4.647}, "sites": [["Sc", "2a", 0, 0, 0], ["Sc", "4g", 0.0999, 0.2862, 0], ["Sc", "4h", 0.1756, 0.588, 0.5], ["Ni", "2c", 0, 0.5, 0], ["In", "4h", 0.1345, 0.8455, 0.5]], "relaxed_in": "r²SCAN", "starting_structure": "a guess, made by putting other elements into a known structure and scaling its cell"}, "values": {"sites": {"Sc1": {"Vzz_1e21_V_per_m2": -1.64, "asymmetry": 0.38, "isotope": "45Sc", "quadrupole_coupling_size_MHz": 8.75, "highest_NQR_line_MHz": 1.85}, "Sc2": {"Vzz_1e21_V_per_m2": -1.12, "asymmetry": 0.39, "isotope": "45Sc", "quadrupole_coupling_size_MHz": 5.93, "highest_NQR_line_MHz": 1.25}, "Sc3": {"Vzz_1e21_V_per_m2": 1.65, "asymmetry": 0.32, "isotope": "45Sc", "quadrupole_coupling_size_MHz": 8.8, "highest_NQR_line_MHz": 1.87}, "Ni": {"Vzz_1e21_V_per_m2": 4.87, "asymmetry": 0.18, "isotope": "61Ni", "quadrupole_coupling_size_MHz": 19.1, "highest_NQR_line_MHz": 9.59}, "In": {"Vzz_1e21_V_per_m2": 11.0, "asymmetry": 0.12, "Vzz_axis": "at 66° to its shortest bond (to Sc)", "isotope": "115In", "quadrupole_coupling_size_MHz": 205, "highest_NQR_line_MHz": 34.1}}}, "ground_state": {"method": "r²SCAN", "program": "our DFT code", "energy_above_hull_meV_per_atom": 75, "magnetic_order": "antiferromagnetic", "kind_of_order_is_decided_in_this_method": false}, "notes_on_the_results": {"notes": ["Among the atoms of In, Vzz lies along 2 different directions.", "By Löwdin's projections, In's p orbital along the axis of Vzz holds 0.92 electrons, and the two across it 1.03 each on average. These counts move charge from anions to cations, so they compare only between sites with like neighbours, and to about 0.03 electron. In our tests an imbalance of under 0.2 electron followed the gradient poorly.", "At Sc1, Sc2, Sc3 and Ni, a coarser mesh of k-points may change the gradient by up to a quarter, or by 0.04 × 10²¹ V/m² where it is small.", "The gradients are those of the magnetic state, whose order, uneven filling of the orbitals or slight distortion can give a site a gradient or an asymmetry that the structure's symmetry forbids. Where it makes a site's atoms differ, the largest is given. Vzz runs from −1.12 to −1.07 at Sc2. An NQR line leaves out the hyperfine field of that order, which would split it.", "The remaining notes are on the crystal's structure and ground state.", "The magnetic order is undecided, since the lowest states are too close to rank with confidence. DFT often gives a metal weak moments that the real one lacks, so this one's may not be real."]}, "run_times": {"this_property": ["Our DFT code, r²SCAN single point with electric field gradients, 2 runs (32 atoms, spin-polarised): 12 min (168 k-points) and 15 min (84 k-points) on 16 vCPUs (Intel Xeon).", "Our DFT code, r²SCAN single point (32 atoms, 144 k-points, spin-polarised): 24 min on 16 vCPUs (Intel Xeon).", "Together these used 14 vCPU-hours."]}}